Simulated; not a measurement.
{"formula": "BiCo2BP2O10", "space_group": "P2_1/m", "property": "band gap", "method": {"name": "HSE06, without phonons or spin–orbit coupling, but for the values that name the coupling", "program": "dft", "known_error": "In our tests on 44 magnetic insulators of 3d metals, HSE06 missed the measured gap, mostly an edge of absorption, by 0.7 eV on average, and was usually too wide."}, "notes": ["Whether the gap is direct is judged in the zone of the magnetic cell, which is twice as large as the crystal's primitive cell and folds its bands.", "Excitations within a partly filled d shell can absorb light far below this gap.", "That is with the moments along c, and is only an estimate, since a magnet's band edges may be other states in the two methods.", "The remaining notes are on the crystal's structure and ground state.", "r²SCAN+U can choose the wrong magnetic order, or give one to a crystal that really has none."], "caution": "The crystal's structure or ground state is in some doubt; see the notes after the results.", "structure": {"cell": {"a": 5.064, "b": 11.292, "c": 6.441, "beta": 108.2}, "sites": [["Bi", "2e", 0.2478, 0.25, 0.0612], ["Co", "4f", 0.1453, 0.605, 0.6603], ["B", "2e", 0.4327, 0.25, 0.5145], ["P", "4f", 0.299, 0.5638, 0.214], ["O", "2e", 0.1438, 0.25, 0.3596], ["O", "2e", 0.6216, 0.25, 0.3859], ["O", "4f", 0.0959, 0.5465, 0.346], ["O", "4f", 0.145, 0.6245, 0.9954], ["O", "4f", 0.4323, 0.0524, 0.1788], ["O", "4f", 0.4569, 0.1441, 0.6554]], "relaxed_in": "r²SCAN+U (U = 2.3 eV on Co)", "starting_structure": "a measured one from the Crystallography Open Database"}, "values": {"band_gap_eV": 4.92, "gap_type": "indirect, but nearly direct", "least_direct_gap_eV": 4.94, "band_gap_with_spin_orbit_eV": 4.72, "sizes_of_the_largest_moments_within_atomic_spheres_μB": {"Co": 2.65}}, "ground_state": {"method": "r²SCAN+U", "program": "dft", "energy_above_hull_meV_per_atom": 0, "band_gap_eV": 3.84, "band_gap_with_spin_orbit_eV": 3.63, "magnetic_order": "antiferromagnetic"}, "notes_on_the_results": {"notes": ["The gap with spin–orbit coupling is HSE06's, less the 0.20 eV that the coupling takes from the gap in r²SCAN+U on this structure.", "The remaining notes are on the crystal's structure and ground state.", "The ground state's band edges weren't searched for again with spin–orbit coupling, so its gap with that may be too wide."]}, "run_times": {"this_property": ["HSE06 single point with band energies (64 atoms, 12 k-points, bands at 1 k-point, spin-polarised): 1.8 min on 32 vCPUs (AMD EPYC)."]}}